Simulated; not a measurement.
{"formula": "Ba3Al3As5", "space_group": "R-3c", "property": "point defect", "of": {"defect": "As on Al's site", "site": ["Al", "36f", 0.0315, 0.4767, 0.0489]}, "method": {"name": "r²SCAN+rVV10 supercell at one k-point, searched from several starting structures in PBEsol, corrected for its size, and set against HSE06's band edges", "program": "VASP 6.6.1, with our DFT code for the band edges and the permittivity, and pydefect 0.10.1 for the correction"}, "notes": ["The remaining notes are on the crystal's structure and ground state.", "The gap in r²SCAN+rVV10 is typically 20 to 30% too narrow, by our tests."], "caution": "Some of these results are doubtful; see the notes after them.", "structure": {"cell": {"a": 14.969, "c": 29.713}, "sites": [["Ba", "6a", 0, 0, 0.25], ["Ba", "12c", 0, 0, 0.1017], ["Ba", "36f", 0.0243, 0.472, 0.3272], ["Al", "18e", 0.271, 0, 0.25], ["Al", "36f", 0.0315, 0.4767, 0.0489], ["As", "18e", 0.6306, 0, 0.25], ["As", "36f", 0.0393, 0.2237, 0.9313], ["As", "36f", 0.0633, 0.1988, 0.3117]], "relaxed_in": "r²SCAN+rVV10", "starting_structure": "a measured one from the Crystallography Open Database"}, "values": {"host_band_gap_eV": 1.95, "stable_charges": [2, 1, 0, -1, -2], "transition_levels": [{"charges": "+2/+1", "above_valence_band_eV": 0.17, "below_conduction_band_eV": 1.78}, {"charges": "+1/0", "above_valence_band_eV": 0.17, "below_conduction_band_eV": 1.78}, {"charges": "0/-1", "above_valence_band_eV": 1.22, "below_conduction_band_eV": 0.72}, {"charges": "-1/-2", "above_valence_band_eV": 1.31, "below_conduction_band_eV": 0.64}], "formation_energy_with_fermi_level_at_valence_band_top_eV": {"+2": 0.65, "+1": 0.81, "0": 0.98, "-1": 2.21, "-2": 3.51}, "formation_energy_with_fermi_level_in_mid_gap_eV": 0.98, "growth_for_these_energies": {"favours_the_defect": "most", "chemical_potentials_from_elements_at_0_K_eV": {"As": -0.2, "Al": -1.08}, "in_equilibrium_with": ["solid BaAs₃ from the Materials Project", "solid BaAs₂ from the Materials Project"]}, "opposite_growth": {"chemical_potentials_from_elements_at_0_K_eV": {"As": -1.3, "Al": 0.0}, "in_equilibrium_with": ["elemental Al", "solid Ba₃Al₂As₄ from the Materials Project"], "adds_to_formation_energy_eV": 2.18}, "unpaired_electrons": {"+2": 0, "+1": 1, "0": 0, "-1": 1, "-2": 0}, "capture_of_a_carrier": {"charge_before": -1, "captures": "hole", "zero_phonon_line_eV": 1.22, "relaxation_energy_eV": 0.46, "mean_phonon_energy_meV": 20, "huang_rhys_factor": 23.1, "classical_barrier_to_nonradiative_capture_eV": 0.31, "emission_peak_if_radiative_eV": 0.76, "emission_width_at_300_K_eV": 0.37}}, "ground_state": {"method": "r²SCAN+rVV10", "program": "our DFT code", "energy_above_hull_meV_per_atom": 0, "magnetic_order": "none"}, "notes_on_the_results": {"notes": ["Charges from +2 to −2 were calculated, in a supercell of 66 atoms whose images lie 13.1 Å apart. There, at one mean-value k-point, away from Γ, VASP relaxed 22 defect structures with PBEsol, and then, with r²SCAN+rVV10, the best at each charge that the defect held. A relaxation stops, often at its first step in the second functional, once it is predicted to gain under 4 meV more in the first or 8 meV in the second, and that gain is counted. One that runs out of steps may have up to 50 meV left. The size correction (after Kumagai and Oba) uses a static permittivity of 16.1. Of two sites it is on the one that is lowest at a charge of +2, by 0.19 eV in PBEsol. Its other charges were started only there, and on another site its levels may differ.", "Aligned by the mean electrostatic potential, HSE06's valence-band top lies 0.22 eV below r²SCAN+rVV10's, and its conduction-band bottom 0.13 eV above r²SCAN+rVV10's, whose gap is 1.60 eV with the supercell's settings. Unless it is said below, a deep level stays put while those edges move, so its depth changes by that edge's shift.", "At a charge of +2, it has 4 As at 2.39 to 2.52 Å, where Al had 4 As at 2.41 to 2.56 Å. At a charge of +1, with one unpaired electron and 58% of the atoms' spin on three As, it has 4 As at 2.43 to 2.76 Å, where Al had 4 As at 2.41 to 2.56 Å. At a charge of 0, it has 3 As at 2.36 to 2.53 Å, where Al had 4 As at 2.41 to 2.56 Å (of which 1 As is now 4.16 Å away), and lies 1.3 Å off the site. At a charge of −1, with one unpaired electron and 66% of the atoms' spin on three As, it has 3 As at 2.43 to 2.67 Å, where Al had 4 As at 2.41 to 2.56 Å (of which 1 As is now 3.96 Å away), and lies 1.1 Å off the site. At a charge of −2, it has 3 As at 2.48 to 2.87 Å, where Al had 4 As at 2.41 to 2.56 Å (of which 1 As is now 3.78 Å away), and lies 0.9 Å off the site.", "At a charge of −1 the defect can capture a hole from the valence-band top, which frees 1.22 eV. The atoms then move, by 4.7 amu^½ Å in mass-weighted distance, and give 0.46 eV to phonons, so the emission peaks at 0.76 eV. Of that relaxation, 0.10 eV is the correction for the cell's size, mostly for the ions' polarisation beyond it. The motion and its forces are only those within the cell. By the forces that set off that motion, the phonons' mean energy is 20 meV, and so the Huang–Rhys factor is 23. That makes the band 0.23 eV wide at half its height in the cold, and 0.37 eV at 300 K. The two states' parabolas cross 0.31 eV up, which is the classical barrier to capture without light. Any error in HSE06's gap passes into these energies. Stiff modes rule the phonons' mean energy, so the Huang–Rhys factor is a lower bound. In our tests in GaN, this method's emission peaks were 0.15 to 0.9 eV too low.", "That near the valence-band top, and at so high a charge, (+2/+1) may not lie in the gap at all, given the error of the correction for the cell's size.", "With the Fermi level less than 0.19 eV below the conduction-band bottom its energy is below zero, so it would form until it had pushed the Fermi level back.", "The level (+2/+1) lies inside r²SCAN's own valence band, and would leave the gap if it moved with that edge to HSE06's. The level (+1/0) lies inside r²SCAN's own valence band, and would leave the gap if it moved with that edge to HSE06's. The charges +1 and −1 are stable by 0.04 eV at most, which is within this method's error, so they may not all be stable. Only the nearest neighbours are listed, so longer bonds may be left out."], "on_the_method": {"known_error": "This sort of defect wasn't checked systematically, but donors' levels deeper than 0.1 eV were 0.4 eV from measured ones on average, and anion vacancies' 0.6 eV; formation energies were 0.5 eV off for Schottky and Frenkel pairs, nearly all in halides, and a like calculation of neutral oxygen vacancies was 0.8 eV off."}}, "run_times": {"this_property": ["Our DFT code, r²SCAN single point, 2 runs (66 atoms): 17 s (9 k-points) and 25 s (3×3×3 k-mesh) on 16 vCPUs (AMD EPYC).", "Our DFT code, r²SCAN single point with band energies, 3 runs (66 atoms): from 31 s (16 k-points, bands at 4 k-points) to 75 s (9 k-points, bands at 25 k-points) on 16 vCPUs (AMD EPYC), summing to 2.9 min.", "Our DFT code, HSE06 single point (66 atoms, 4 k-points): 9.6 min on 32 vCPUs (AMD EPYC).", "Our DFT code, r²SCAN DFPT Γ-point phonons, permittivity and Born charges with their ground state (66 atoms, 2×2×2 k-mesh, further k-points of its own for the field's response): 7.6 min on 16 vCPUs (AMD EPYC).", "pydefect, finite-size charge corrections, 21 runs: 2 to 5 s each on 4 vCPUs, summing to 76 s.", "Its runs, timed or not, include those on the perfect crystal, and any on an element, but not those behind its hull of competing phases."]}}